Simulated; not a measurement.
{"series": "Exchange of hydroxide, oxide or water for Cl⁻, and a proton, to give Sb(III) with 2 × chloride, at a net charge of q", "what_changes": "the net charge q, by protons", "about": "These values are gathered from the members' own records, and the series may have further members that aren't given here. A pair of members is compared in the methods that have both. The methods disagree on it if two put it in opposite orders, each by more than any stated margin, and it's otherwise too close to tell if one is within that margin. Signs are counted likewise. A percentage is null where the mean size is within the margin. Agreement between methods doesn't show that they're right.", "quantities": [{"quantity": "log₁₀ K of exchange, with 12 outer waters", "methods_and_checks": ["Single points in def2-TZVPD and SMD water, with any CCSD(T) in a local approximation (DLPNO) and near its basis limit, on B3LYP-D4's structures and vibrations of the lowest forms that a learned potential proposed, at 25 °C. Any CCSD(T) has ωB97M-V's outer waters. All methods share their arrangements, which scatter by about 6 kJ/mol a solute, so small differences between members may be chance. We found too few measured constants of this sort to check it. As a rough guide, this is the check of our binding constants. Against 553 binding constants that were measured, or follow from measured constants, ωB97M-V's values with 12 outer waters were 2.5 powers of ten off on average (50% of their mean size), with a mean error of +1.8."], "members": [{"member": "q = 0", "note": "[SbCl(OH)₂] + Cl⁻ + H⁺ ⇌ [SbCl₂(OH)(H₂O)].", "ωB97M-V": 0.8, "PBE0-D3(BJ)": 0.3, "r²SCAN-D4": -0.1, "CCSD(T)": 1.8}, {"member": "q = −1", "note": "[SbCl(OH)₃]⁻ + Cl⁻ + H⁺ ⇌ [SbCl₂(OH)₂]⁻ + H₂O.", "ωB97M-V": 1.9, "PBE0-D3(BJ)": 1.4, "r²SCAN-D4": 1.3, "CCSD(T)": 3.5}], "agreement": {"margin": 0.5, "all methods": {"on_each_member's_sign": {"agree": 1, "disagree": 0, "too_close_to_tell": 1}, "on_each_pair's_order": {"agree": 1, "disagree": 0}}, "PBE0-D3(BJ) against ωB97M-V": {"on_each_member's_sign": {"agree": 1, "disagree": 0, "too_close_to_tell": 1}, "on_each_pair's_order": {"agree": 1, "disagree": 0}, "mean_difference": -0.5, "mean_absolute_difference_as_percent_of_the_mean_size": 37.0, "mean_absolute_difference_in_changes_between_members_as_percent_of_their_mean_size": 0.0}, "r²SCAN-D4 against ωB97M-V": {"on_each_member's_sign": {"agree": 1, "disagree": 0, "too_close_to_tell": 1}, "on_each_pair's_order": {"agree": 1, "disagree": 0}, "mean_difference": -0.75, "mean_absolute_difference_as_percent_of_the_mean_size": 55.6, "mean_absolute_difference_in_changes_between_members_as_percent_of_their_mean_size": 27.3}, "CCSD(T) against ωB97M-V": {"on_each_member's_sign": {"agree": 2, "disagree": 0}, "on_each_pair's_order": {"agree": 1, "disagree": 0}, "mean_difference": 1.3, "mean_absolute_difference_as_percent_of_the_mean_size": 96.3, "mean_absolute_difference_in_changes_between_members_as_percent_of_their_mean_size": 54.5}}}, {"quantity": "log₁₀ K of exchange, with no outer waters", "methods_and_checks": ["Single points in def2-TZVPD and SMD water, with any CCSD(T) in a local approximation (DLPNO) and near its basis limit, on B3LYP-D4's structures and vibrations of the lowest forms that a learned potential proposed, at 25 °C. Each species' form was chosen by ωB97M-V, allowing for outer waters, and so needn't be its lowest without them, or in another method. We found too few measured constants of this sort to check it. As a rough guide, this is the check of our binding constants. Against 553 binding constants that were measured, or follow from measured constants, ωB97M-V's values with no outer waters were 9.3 powers of ten off on average (185% of their mean size), with a mean error of +9.3."], "members": [{"member": "q = 0", "note": "[SbCl(OH)₂] + Cl⁻ + H⁺ ⇌ [SbCl₂(OH)(H₂O)].", "ωB97M-V": 4.8, "PBE0-D3(BJ)": 8.7, "r²SCAN-D4": 7.8, "LC-ωPBE-D3(BJ)": 7.2, "CCSD(T)": 7.4}, {"member": "q = −1", "note": "[SbCl(OH)₃]⁻ + Cl⁻ + H⁺ ⇌ [SbCl₂(OH)₂]⁻ + H₂O.", "ωB97M-V": 8.6, "PBE0-D3(BJ)": 12.8, "r²SCAN-D4": 11.5, "LC-ωPBE-D3(BJ)": 11.5, "CCSD(T)": 11.9}], "agreement": {"margin": 0.5, "all methods": {"on_each_member's_sign": {"agree": 2, "disagree": 0}, "on_each_pair's_order": {"agree": 1, "disagree": 0}}, "PBE0-D3(BJ) against ωB97M-V": {"on_each_member's_sign": {"agree": 2, "disagree": 0}, "on_each_pair's_order": {"agree": 1, "disagree": 0}, "mean_difference": 4.05, "mean_absolute_difference_as_percent_of_the_mean_size": 60.4, "mean_absolute_difference_in_changes_between_members_as_percent_of_their_mean_size": 7.9}, "r²SCAN-D4 against ωB97M-V": {"on_each_member's_sign": {"agree": 2, "disagree": 0}, "on_each_pair's_order": {"agree": 1, "disagree": 0}, "mean_difference": 2.95, "mean_absolute_difference_as_percent_of_the_mean_size": 44.0, "mean_absolute_difference_in_changes_between_members_as_percent_of_their_mean_size": 2.6}, "LC-ωPBE-D3(BJ) against ωB97M-V": {"on_each_member's_sign": {"agree": 2, "disagree": 0}, "on_each_pair's_order": {"agree": 1, "disagree": 0}, "mean_difference": 2.65, "mean_absolute_difference_as_percent_of_the_mean_size": 39.6, "mean_absolute_difference_in_changes_between_members_as_percent_of_their_mean_size": 13.2}, "CCSD(T) against ωB97M-V": {"on_each_member's_sign": {"agree": 2, "disagree": 0}, "on_each_pair's_order": {"agree": 1, "disagree": 0}, "mean_difference": 2.95, "mean_absolute_difference_as_percent_of_the_mean_size": 44.0, "mean_absolute_difference_in_changes_between_members_as_percent_of_their_mean_size": 18.4}}}, {"quantity": "the product's shortest bond from the centre to that ligand, in Å", "methods_and_checks": ["B3LYP-D4 in C-PCM water, with no outer waters. Each species' form was chosen by ωB97M-V, allowing for outer waters, and so needn't be its lowest without them, or in another method."], "members": [{"member": "q = 0", "note": "In [SbCl₂(OH)(H₂O)].", "B3LYP-D4": 2.451}, {"member": "q = −1", "note": "In [SbCl₂(OH)₂]⁻.", "B3LYP-D4": 2.589}]}]}